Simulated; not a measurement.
{"step": "ZnCl* + H* → Zn* + HCl*", "face": "Ir(111)", "about": "Part of a network of reactions for the thermal atomic layer deposition of Ir on itself. The slab was cut from the crystal at rev-vdW-DF2's lattice (a = 3.859 Å), and is 11.1 Å thick, with its lowest 67% of atoms held. In rev-vdW-DF2's tests of this slab with Cl, CO and an adatom, a finer k-mesh than the energies' moved an energy of adsorption by up to 0.02 eV (1.0%), a wider cell (where the site was the same) by 0.05 eV (2.3%), and more held layers by 0.06 eV (2.9%), where the percentages are of those energies' mean size.", "method": "Plane-wave PAW DFT in our DFT code. rev-vdW-DF2 made the structures and vibrations, from starts that learned potentials proposed, and r²SCAN+rVV10, optB88-vdW and RPBE are single points on those structures. optB88-vdW is close kin to rev-vdW-DF2, so their agreement shows little, and RPBE has no dispersion, so it binds large fragments too weakly. A star marks what is adsorbed. Each fragment is alone in its cell on a clean face, where a film that grows is crowded and rough. Energies are electronic, with no zero-point energy unless they say so. The slab is Ir96, with its lowest 64 atoms held, in a cell of 1.03 nm² by 27.5 Å, with a dipole correction. Its k-mesh is 2×2 shifted for structures and 3×3 shifted for energies, which are extrapolated from a Gaussian smearing of 0.2 eV. Each energy had a search for lower electronic states. rev-vdW-DF2's also tested for a magnet, and the other methods have spin only where it found one. Wavenumbers are with the slab held still, so by the reduced mass the stretch of a bond to one of its atoms is too low, by up to about half where that atom is much the lighter. Reactants and products are each at their lowest found, and apart, from runs that aren't among those timed here. Atoms count as bonded within 1.22 times the sum of their covalent radii plus 0.1 Å, and hollows of different stacking aren't told apart.", "search": "The learned potential PET-MAD began 18 scans and 40 guesses with the bonds half made, and refined the lowest, which it also tried at 24 other places. Another learned potential climbed from 32 copies of the lowest tops. DFT tried 2 of the lowest paths, and a lower one may exist. Moves between sites and conformers are taken to be faster than the step. One calculator jumped between all these structures, which is the likely cause of any warning on its trajectory's energy.", "known_errors": ["Against 15 barriers of small molecules on Ru, Rh, Ir and NiAl, derived from measurements (three are those of functionals that match molecular beams, one of them RPBE), the mean absolute error was 0.41 eV (46% of the mean size) in rev-vdW-DF2, 0.50 (55%) in r²SCAN+rVV10, 0.35 (39%) in optB88-vdW and 0.16 (18%) in RPBE. On average rev-vdW-DF2 put the 7 from the gas 0.56 eV (77%) too low, the 5 splittings on the surface 0.29 eV (31%) too low and the 3 recombinations 0.28 eV (22%) too high. In rev-vdW-DF2, 29 differences between them of over 0.2 eV (0.87 on average) were 58% off, and 86% had the right sign. So rev-vdW-DF2 missed our pass mark (0.2 eV and 25%, with differences under 50% off and 85% right in sign). RPBE met it. Trends between faces are barely tested. No measured case had a halogen, a precursor or a large ligand, or was on Mo or a silicide.", "In all 26 whole reactions that were checked against tabulated enthalpies (of metal halides, carbonyls and RuO₄), all four methods put the way from the gaseous precursor to the film too far uphill, by a mean 1.6 to 1.9 eV a molecule (47% to 57% of the mean size). Their spread doesn't show this error, and how it's shared among the steps is unknown.", "A random 162 steps were searched again on PET-MAD alone, about three times as hard and from another seed. In rev-vdW-DF2 its top was over 0.1 eV lower (about 14% of a typical barrier) in 24, and that much higher in 11. Only 10 of the lower ones were converged saddles that lead to the products, and those were at most 0.5 eV lower.", "As a test of the program alone, VASP made r²SCAN+rVV10 single points on the same structures for 1099 steps of smaller fragments without spin. Its barriers differed from our DFT code's by a mean 0.004 eV (0.6% of their mean size), and by at most 0.03."], "outcome": "In DFT a rough band between a minimum of the reactants and one of the products showed no saddle above both, so the top is the highest minimum on it.", "top_above_the_reactants_eV": {"rev-vdW-DF2": 1.37, "r²SCAN+rVV10": 1.63, "optB88-vdW": 1.38, "RPBE": 1.44, "range": "0.26 eV, 18% of their mean size (0.26 eV without RPBE)"}, "reaction_energy_eV": {"rev-vdW-DF2": 1.36, "r²SCAN+rVV10": 1.55, "optB88-vdW": 1.39, "RPBE": 1.66, "range": "0.30 eV, 20% of their mean size (0.19 eV without RPBE)", "signs": "agree"}, "rates": {"about": "By transition-state theory, at kT/h over the highest in free energy of the top and the two sides, with no tunnelling, diffusion or count of equivalent paths. Where two fragments meet, a constant is per site, and is to be multiplied by both coverages. The adsorbate's atoms vibrate harmonically on a rigid slab, with imaginary modes and those under 50 cm⁻¹ raised to that, which understates the entropy of what is loosely bound.", "°C": [200, 300, 400], "forward": {"rev-vdW-DF2_zero_point_change_to_the_top_eV": -0.03, "rev-vdW-DF2_prefactor_over_the_top_at_300_°C_per_s": "8.2e+13", "log10_rate_constant_per_s": {"rev-vdW-DF2": [-0.8, 1.8, 3.7], "r²SCAN+rVV10": [-3.4, -0.2, 2.0], "optB88-vdW": [-1.2, 1.5, 3.4], "RPBE": [-4.1, -0.9, 1.4], "range": [3.3, 2.7, 2.3], "range_without_RPBE": [2.6, 2.0, 1.7]}}, "backward": {"rev-vdW-DF2_zero_point_change_to_the_top_eV": -0.02, "rev-vdW-DF2_prefactor_over_the_top_at_300_°C_per_s": "1.8e+13", "log10_rate_constant_per_s": {"rev-vdW-DF2": [13.0, 13.1, 13.1], "r²SCAN+rVV10": [12.5, 12.8, 12.9], "optB88-vdW": [13.0, 13.1, 13.1], "RPBE": [13.0, 13.1, 13.1], "range": [0.5, 0.3, 0.2], "range_without_RPBE": [0.5, 0.3, 0.2]}}}, "in_rev-vdW-DF2": {"apart": {"ZnCl*": "Zn to 3 Ir", "H*": "H to 1 Ir", "Zn*": "Zn to 3 Ir", "HCl*": "Cl to 1 Ir"}, "along_the_path": {"before": {"eV_against_the_top_on_the_structures_mesh": -1.34, "parting_Zn1–Cl2_Å": 2.11, "forming_Cl2–H3_Å": 3.44, "bonded": "Zn to 3 Ir; H to 1 Ir"}, "top": {"eV_against_the_top_on_the_structures_mesh": 0.0, "parting_Zn1–Cl2_Å": 5.45, "forming_Cl2–H3_Å": 1.32, "bonded": "Zn to 3 Ir"}, "after": {"eV_against_the_top_on_the_structures_mesh": 0.0, "parting_Zn1–Cl2_Å": 5.45, "forming_Cl2–H3_Å": 1.32, "bonded": "Zn to 3 Ir"}}, "at_the_top": {"bonds_to_the_slab_Å": {"Zn1–Ir(s)": [2.56, 2.56, 2.56]}, "own_bonds_Å": {"Cl2–H3": 1.32}, "bader_charge_e": 0.36, "bader_charges_e": {"Zn1": 0.44, "Cl2": -0.33, "H3": 0.26}, "work_function_eV": {"clean": 5.75, "with_it": 5.56}, "d_band_centre_of_the_bonded_atoms_when_clean_eV": -2.13, "largest_move_of_a_slab_atom_Å": 0.07, "wavenumbers_cm-1": "11i 13 67 81 84 147 164 181 2438", "structure_Å": "Zn1 0.00 0.00 2.00; Cl2 2.34 -4.66 3.57; H3 2.34 -4.67 2.25; Ir(s) -1.43 -0.80 0.03; Ir(s) 1.41 -0.81 0.02; Ir(s) -0.01 1.64 0.03"}}, "notes": ["In RPBE the top lies below the reactants or the products, so the barrier is only the rise to the higher of those."], "run_times": ["a search for a fragment's poses with the learned potential PET-MAD (98 atoms): 115 s on 16 vCPUs (AMD EPYC).", "a search for a step's saddles with the learned potential PET-MAD (99 atoms): 1,669 s on 16 vCPUs (AMD EPYC).", "rev-vdW-DF2 search for a saddle and its ends in our DFT code, with the learned potential PET-MAD choosing the steps (99 atoms): 3,665 s on 16 vCPUs (AMD EPYC).", "rev-vdW-DF2 relaxation of a slab in our DFT code (96 atoms): 58 s on 16 vCPUs (AMD EPYC).", "rev-vdW-DF2 single point on a slab in our DFT code, with a search for lower electronic states, 3 runs (96 to 99 atoms): 30 to 851 s each on 16 vCPUs (AMD EPYC).", "r²SCAN+rVV10 single point on a slab in our DFT code, with a search for lower electronic states, 2 runs (96 to 99 atoms): 206 to 303 s each on 16 vCPUs (AMD EPYC).", "optB88-vdW single point on a slab in our DFT code, with a search for lower electronic states, 2 runs (96 to 99 atoms): 52 to 79 s each on 16 vCPUs (AMD EPYC).", "RPBE single point on a slab in our DFT code, with a search for lower electronic states, 2 runs (96 to 99 atoms): 39 to 58 s each on 16 vCPUs (AMD EPYC).", "searches for saddles and their ends with a learned potential, and not DFT (99 atoms): 41 s on one shared H100.", "rev-vdW-DF2 force constants of an adsorbate by finite differences in our DFT code (99 atoms): 487 s on 16 vCPUs (Intel Xeon)."]}